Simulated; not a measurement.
{"subject": "A step of wet etching: the Ge–Si bond of Ge(OSiH₃)₃–SiH₃, attacked in water by HF₂⁻, with 3 further water molecules", "context": "The cluster is a free molecule that stands for one site of SiGe under its native oxide, with no lattice to hold it. The etchant is met in buffered and dilute HF. Clusters and etchants are crossed systematically, so this needn't be a workable etch, and one step's rate isn't a film's etch rate.", "cluster_smiles": "[SiH3][O][Ge:1]([O][SiH3])([O][SiH3])[SiH3:2]", "etchant_smiles": "[F-:3].F", "numbered_atoms": "1 is the centre, 2 leaves it, and 3 or an atom like it attacks. Protons on N, O, S and halogens are free to move, so the names are of the starting forms.", "total_charge": -1, "method": {"search": "A learned potential (OrbMol-v2), with a correction for the solvent that we fitted to DFT, searched at random for the complexes, intermediates and saddles, with protons passing directly or by way of the other molecules. It kept only paths on which the named etchant breaks the named bond, though a water may bind the centre too, and which leave the cluster's other bonds whole. So an attack by another of the molecules, on another bond or on a capping group may be faster. Most of that search ran on a quicker network that we taught to copy the potential, which then refined the lowest. All structures are closed shells, so no path by way of radicals, or of the solid's own electrons and holes, was searched.", "structures_and_vibrations": "B3LYP-D4 in PySCF, in a C-PCM continuum of water with SMD's radii (but at least 2 Å for metals), then converged the lowest candidates, followed each saddle downhill to both its ends by relaxations in short steps, and gave the vibrations, by differences of its forces. Its basis is def2-SVP on H to F, and def2-TZVP on heavier atoms without the main groups' f functions, with diffuse functions on N, chalcogens and halogens. Every structure, vibration and energy here is from DFT or beyond. ", "energies": "Final energies are single points by PySCF, in the def2-TZVPD basis with density fitting, in SMD's continuum of water at 25 °C, with SMD18's radii for Br and I and at least 2 Å for each metal. Elements past Kr have def2's scalar-relativistic core potentials, and there is no other relativity, no spin–orbit coupling and no counterpoise correction. The second continuum is C-PCM, with 1.2 times the van der Waals radii (1.32 Å for H, and at least 2.4 Å for metals) and no surface tensions. The values in a vacuum are on the same structures. There most ions with two or more negative charges don't bind their last electrons, which only the basis holds in. CCSD(T) is a composite estimate of its basis limit in a vacuum, with ωB97M-V's solvation energy added: Hartree–Fock in quadruple zeta, MP2's correlation extrapolated from triple and quadruple zeta (both by PySCF), and Psi4's DLPNO-CCSD(T) less its local MP2 in triple zeta, with its normal cut-offs, but for a tight one on pairs and looser ones on triples. The bases are jun-cc-pV(n+d)Z for H, B to F and Al to Cl, cc-pwCVnZ for the d block, and aug-cc-pwCVnZ less its highest diffuse shell for the heavier p block, with core potentials from Cu on. The d block's outer cores and the heavier p block's d shells are correlated, and other cores are frozen. On 14 small reactions of ours, the local approximation was 0.014 eV (0.6% of their mean size) from canonical CCSD(T) on average, and at most 0.04 eV (3%), and bound every complex a little too weakly.", "charges_and_bond_orders": "Charges, Wiberg's bond orders (both in intrinsic atomic orbitals) and frontier levels are ωB97M-V's in SMD. Atoms are numbered by their lines in that point's own structure, and angles are in degrees.", "free_energies": "A free energy adds to each method's energy the zero-point and thermal terms of a rigid rotor and harmonic oscillator, with Grimme's free-rotor entropy for soft modes, at 1 mol/L. Each state is the lowest arrangement that was found for it, with no symmetry number or entropy of conformers, so values are for one bond. Changes of conformer and of hydrogen bonds, the moves of protons away from an intermediate's centre or within the reactants' and products' complexes, and a metal's uptake of water are all taken to be fast.", "barriers_and_rates": "The barrier is the largest rise in free energy along the path, from the separate reactants, their complex, or any intermediate that is reached before that rise's top. B3LYP-D4, with estimated thermal terms, judges which minima off the path are so reached. But where such a minimum seemed deep enough to raise the barrier, and its way in lay within about 30 kJ/mol of that top, ωB97M-V at 25 °C settles it for all methods. Every method's barrier is along the path that is lowest by ωB97M-V, which needn't be its own lowest. Rates are Eyring's, with no tunnelling or recrossing. The continuum is that of pure water at 25 °C at every temperature, which is a rough stand-in for a hot or concentrated bath, and its own entropy is counted in the energy. Bringing molecules together costs a gas's entropy here, so a barrier from the separate reactants probably grows too fast with temperature, by roughly 15 kJ/mol in 100 K, and these rates give no reliable activation energy."}, "known_errors": "These calculations missed their check against measurements, in every method. On 31 measured rates of molecules in water, ωB97M-V's barriers are 13 kJ/mol (17%) off on average, which is over a hundredfold in rate. It orders 49 of 53 clearly different pairs of molecules' rates rightly, but its differences are about as far off as the measured ones are large. Against 19 etch rates of Si, Ge and their compounds, each taken as one site's barrier, it's 27 kJ/mol (30%) off, and orders only 16 of 21 clear pairs rightly, so it doesn't predict selectivities. Its 22 activation energies are 30 kJ/mol (51%) too low on average. No molecule tested an oxidation, fluoride's attack on Si, or any bond of Si or Ge but Si–O, and nothing tested HfO₂, ZrO₂, a low-k film or any III–V compound but AlN. For bonds of Ge, ωB97M-V rightly makes SiGe slower than Si in TMAH, but with a barrier 40 kJ/mol (46%) too high. That of Ge in H₂O₂ is 57 (83%) too high, which wrongly makes it slower than Si there, though it really etches far faster. In our own tests, three new searches in place of the one, with an earlier and less thorough way of following them up, moved 102 barriers by 4 kJ/mol (6%) on average, 13 of them by over 10, and by at most 26. Converging and vibrating the structures again in a triple-zeta basis on every atom moved 21 smaller cases' barriers by 1.2 kJ/mol (1.4%) on average, and by at most 4. The forces leave out the grid's response. Adding it, on a finer grid, moved 34 structures' free energies by 0.3 kJ/mol on average (0.4% of a typical barrier), and by at most 3.", "separate_reactants": {"about": "The zero of every level is the cluster alone at 1 mol/L, and the etchant together with its waters at 1 mol/L, each in the continuum. The etchant's waters are arranged as in a further search, for forms with fewer hydrogen bonds, whose softer vibrations lower the free energy. ", "cluster": {"centre": "Ge3", "centre's_charge": 1.32, "centre's_neighbours": [{"atoms": "Ge3–Si4", "group": "SiH₃, which leaves", "length_ang": 2.385, "bond_order": 0.91, "charge": 0.48}, {"atoms": "Ge3–O2", "group": "O(Si)", "length_ang": 1.792, "bond_order": 0.72, "charge": -0.98, "hydrogen_bonds_accepted": 0, "angle_from_the_leaving_atom": 114}, {"atoms": "Ge3–O5", "group": "O(Si)", "length_ang": 1.792, "bond_order": 0.73, "charge": -0.98, "hydrogen_bonds_accepted": 0, "angle_from_the_leaving_atom": 114}, {"atoms": "Ge3–O7", "group": "O(Si)", "length_ang": 1.791, "bond_order": 0.72, "charge": -0.98, "hydrogen_bonds_accepted": 0, "angle_from_the_leaving_atom": 114}], "highest_filled_eV": -10.519, "lowest_empty_eV": 0.756}, "etchant_with_its_waters": {"molecules": "HF₂⁻ + 3 H₂O", "highest_filled_eV": -11.33, "imaginary_modes_counted_as_real_per_cm": ["52i"]}}, "mechanism": "associative: the centre takes a new group, and the bond breaks afterwards", "lowest_path_found": [{"point": "the reactants' complex", "molecules": "GeSi₄H₁₂O₃ + HF₂⁻ + 3 H₂O", "free_energy_at_25_C_kJ_per_mol": {"ωB97M-V": 35.1, "PBE0-D3(BJ)": 34.4, "r²SCAN-D4": 30.9, "LC-ωPBE-D3(BJ)": 38.5, "ωB97M-V in C-PCM": 41.7}, "energy_without_thermal_terms_by_ωB97M-V_kJ_per_mol": -35.2, "centre": "Ge3", "centre's_charge": 1.3, "centre's_neighbours": [{"atoms": "Ge3–Si8", "group": "SiH₃, which leaves", "length_ang": 2.392, "bond_order": 0.91, "charge": 0.47}, {"atoms": "Ge3–O2", "group": "O(Si)", "length_ang": 1.785, "bond_order": 0.73, "charge": -0.96, "hydrogen_bonds_accepted": 0, "angle_from_the_leaving_atom": 116}, {"atoms": "Ge3–O4", "group": "O(Si)", "length_ang": 1.795, "bond_order": 0.73, "charge": -0.95, "hydrogen_bonds_accepted": 1, "angle_from_the_leaving_atom": 113}, {"atoms": "Ge3–O6", "group": "O(Si)", "length_ang": 1.806, "bond_order": 0.7, "charge": -0.95, "hydrogen_bonds_accepted": 2, "angle_from_the_leaving_atom": 116}], "imaginary_modes_counted_as_real_per_cm": ["4i"]}, {"point": "saddle 1", "what": "Between the two ends of its descents, Ge3–F10 forms, H26 moves from F10 to O12 and H30 moves from O12 to F9.", "unstable_mode_per_cm": "151i", "that_mode_mostly_changes": ["F10–H26", "O12–H26", "F9–H30", "Ge3–F10"], "free_energy_at_25_C_kJ_per_mol": {"ωB97M-V": 47.4, "PBE0-D3(BJ)": 48.7, "r²SCAN-D4": 36.8, "LC-ωPBE-D3(BJ)": 50.5, "ωB97M-V in C-PCM": 47.0}, "energy_without_thermal_terms_by_ωB97M-V_kJ_per_mol": -25.2, "centre": "Ge3", "centre's_charge": 1.3, "centre's_neighbours": [{"atoms": "Ge3–Si8", "group": "SiH₃, which leaves", "length_ang": 2.378, "bond_order": 0.91, "charge": 0.47}, {"atoms": "Ge3–O2", "group": "O(Si)", "length_ang": 1.79, "bond_order": 0.73, "charge": -0.97, "hydrogen_bonds_accepted": 0, "angle_from_the_leaving_atom": 119}, {"atoms": "Ge3–O4", "group": "O(Si)", "length_ang": 1.806, "bond_order": 0.69, "charge": -0.95, "hydrogen_bonds_accepted": 1, "angle_from_the_leaving_atom": 119}, {"atoms": "Ge3–O6", "group": "O(Si)", "length_ang": 1.807, "bond_order": 0.7, "charge": -0.99, "hydrogen_bonds_accepted": 0, "angle_from_the_leaving_atom": 110}, {"atoms": "Ge3–F10", "group": "F", "length_ang": 2.656, "bond_order": 0.08, "charge": -0.62, "hydrogen_bonds_accepted": 1, "angle_from_the_leaving_atom": 68}], "other_changing_bonds": [{"atoms": "F9–H30", "length_ang": 1.294, "bond_order": 0.28}, {"atoms": "F10–H26", "length_ang": 1.168, "bond_order": 0.38}, {"atoms": "O12–H26", "length_ang": 1.179, "bond_order": 0.45}, {"atoms": "O12–H30", "length_ang": 1.09, "bond_order": 0.55}]}, {"point": "intermediate 1", "what": "an adduct", "molecules": "GeSi₄H₁₂O₃F⁻ + HF + 3 H₂O", "free_energy_at_25_C_kJ_per_mol": {"ωB97M-V": 30.1, "PBE0-D3(BJ)": 34.1, "r²SCAN-D4": 19.6, "LC-ωPBE-D3(BJ)": 39.3, "ωB97M-V in C-PCM": 28.9}, "energy_without_thermal_terms_by_ωB97M-V_kJ_per_mol": -56.5, "centre": "Ge3", "centre's_charge": 1.32, "centre's_neighbours": [{"atoms": "Ge3–Si8", "group": "SiH₃, which leaves", "length_ang": 2.385, "bond_order": 0.91, "charge": 0.43}, {"atoms": "Ge3–O2", "group": "O(Si)", "length_ang": 1.827, "bond_order": 0.66, "charge": -0.95, "hydrogen_bonds_accepted": 1, "angle_from_the_leaving_atom": 126}, {"atoms": "Ge3–O4", "group": "O(Si)", "length_ang": 1.807, "bond_order": 0.7, "charge": -0.97, "hydrogen_bonds_accepted": 0, "angle_from_the_leaving_atom": 123}, {"atoms": "Ge3–O6", "group": "O(Si)", "length_ang": 1.91, "bond_order": 0.53, "charge": -0.99, "hydrogen_bonds_accepted": 1, "angle_from_the_leaving_atom": 99}, {"atoms": "Ge3–F9", "group": "F", "length_ang": 2.003, "bond_order": 0.35, "charge": -0.64, "hydrogen_bonds_accepted": 1, "angle_from_the_leaving_atom": 85}]}, {"point": "saddle 2", "what": "Between the two ends of its descents, Ge3–F10 forms and H28 moves from F10 to O12.", "unstable_mode_per_cm": "95i", "that_mode_mostly_changes": ["Ge3–F10", "F10–H28"], "free_energy_at_25_C_kJ_per_mol": {"ωB97M-V": 77.6, "PBE0-D3(BJ)": 85.4, "r²SCAN-D4": 60.6, "LC-ωPBE-D3(BJ)": 92.5, "ωB97M-V in C-PCM": 75.2}, "energy_without_thermal_terms_by_ωB97M-V_kJ_per_mol": -8.5, "centre": "Ge3", "centre's_charge": 1.33, "centre's_neighbours": [{"atoms": "Ge3–Si8", "group": "SiH₃, which leaves", "length_ang": 2.388, "bond_order": 0.89, "charge": 0.41}, {"atoms": "Ge3–O2", "group": "O(Si)", "length_ang": 1.894, "bond_order": 0.55, "charge": -1.01, "hydrogen_bonds_accepted": 0, "angle_from_the_leaving_atom": 98}, {"atoms": "Ge3–O4", "group": "O(Si)", "length_ang": 1.879, "bond_order": 0.59, "charge": -0.94, "hydrogen_bonds_accepted": 1, "angle_from_the_leaving_atom": 158}, {"atoms": "Ge3–O6", "group": "O(Si)", "length_ang": 1.86, "bond_order": 0.59, "charge": -1.0, "hydrogen_bonds_accepted": 0, "angle_from_the_leaving_atom": 106}, {"atoms": "Ge3–F9", "group": "F", "length_ang": 1.991, "bond_order": 0.37, "charge": -0.64, "hydrogen_bonds_accepted": 1, "angle_from_the_leaving_atom": 86}, {"atoms": "Ge3–F10", "group": "F", "length_ang": 2.289, "bond_order": 0.2, "charge": -0.62, "hydrogen_bonds_accepted": 1, "angle_from_the_leaving_atom": 78}], "other_changing_bonds": [{"atoms": "F10–H28", "length_ang": 1.308, "bond_order": 0.27}, {"atoms": "O12–H28", "length_ang": 1.083, "bond_order": 0.56}], "other_imaginary_modes_counted_as_real_per_cm": ["14i"]}, {"point": "intermediate 2", "what": "an adduct", "molecules": "GeSi₄H₁₂O₃F₂²⁻ + H₃O⁺ + 2 H₂O", "free_energy_at_25_C_kJ_per_mol": {"ωB97M-V": 72.5, "PBE0-D3(BJ)": 78.7, "r²SCAN-D4": 51.5, "LC-ωPBE-D3(BJ)": 86.7, "ωB97M-V in C-PCM": 67.9}, "energy_without_thermal_terms_by_ωB97M-V_kJ_per_mol": -19.3, "centre": "Ge3", "centre's_charge": 1.37, "centre's_neighbours": [{"atoms": "Ge3–Si8", "group": "SiH₃, which leaves", "length_ang": 2.409, "bond_order": 0.87, "charge": 0.35}, {"atoms": "Ge3–O2", "group": "O(Si)", "length_ang": 1.882, "bond_order": 0.57, "charge": -0.96, "hydrogen_bonds_accepted": 1, "angle_from_the_leaving_atom": 179}, {"atoms": "Ge3–O4", "group": "O(Si)", "length_ang": 2.002, "bond_order": 0.43, "charge": -0.97, "hydrogen_bonds_accepted": 1, "angle_from_the_leaving_atom": 93}, {"atoms": "Ge3–O6", "group": "O(Si)", "length_ang": 1.972, "bond_order": 0.46, "charge": -0.97, "hydrogen_bonds_accepted": 1, "angle_from_the_leaving_atom": 92}, {"atoms": "Ge3–F9", "group": "F", "length_ang": 1.914, "bond_order": 0.43, "charge": -0.64, "hydrogen_bonds_accepted": 0, "angle_from_the_leaving_atom": 94}, {"atoms": "Ge3–F10", "group": "F", "length_ang": 1.905, "bond_order": 0.44, "charge": -0.65, "hydrogen_bonds_accepted": 0, "angle_from_the_leaving_atom": 91}]}, {"point": "saddle 3", "what": "Between the two ends of its descents, Ge3–Si8 breaks and H30 moves from O12 to Si8.", "unstable_mode_per_cm": "152i", "that_mode_mostly_changes": ["Ge3–Si8", "Si8–H30"], "free_energy_at_25_C_kJ_per_mol": {"ωB97M-V": 174.5, "PBE0-D3(BJ)": 177.7, "r²SCAN-D4": 150.1, "LC-ωPBE-D3(BJ)": 195.0, "ωB97M-V in C-PCM": 175.4}, "energy_without_thermal_terms_by_ωB97M-V_kJ_per_mol": 89.9, "centre": "Ge3", "centre's_charge": 1.71, "centre's_neighbours": [{"atoms": "Ge3–Si8", "group": "SiH₃, which leaves", "length_ang": 3.303, "bond_order": 0.19, "charge": -0.14}, {"atoms": "Ge3–O2", "group": "O(Si)", "length_ang": 1.806, "bond_order": 0.66, "charge": -0.99, "hydrogen_bonds_accepted": 0, "angle_from_the_leaving_atom": 170}, {"atoms": "Ge3–O4", "group": "O(Si)", "length_ang": 1.817, "bond_order": 0.67, "charge": -0.97, "hydrogen_bonds_accepted": 0, "angle_from_the_leaving_atom": 77}, {"atoms": "Ge3–O6", "group": "O(Si)", "length_ang": 1.83, "bond_order": 0.64, "charge": -0.95, "hydrogen_bonds_accepted": 1, "angle_from_the_leaving_atom": 86}, {"atoms": "Ge3–F9", "group": "F", "length_ang": 1.832, "bond_order": 0.51, "charge": -0.61, "hydrogen_bonds_accepted": 0, "angle_from_the_leaving_atom": 74}, {"atoms": "Ge3–F10", "group": "F", "length_ang": 1.892, "bond_order": 0.44, "charge": -0.58, "hydrogen_bonds_accepted": 1, "angle_from_the_leaving_atom": 94}], "other_changing_bonds": [{"atoms": "Si8–H30", "length_ang": 2.13, "bond_order": 0.25}, {"atoms": "O12–H30", "length_ang": 1.055, "bond_order": 0.61}], "other_imaginary_modes_counted_as_real_per_cm": ["36i"]}, {"point": "the products' complex", "molecules": "GeSi₃H₉O₃F₂⁻ + SiH₄ + 3 H₂O", "free_energy_at_25_C_kJ_per_mol": {"ωB97M-V": -22.5, "PBE0-D3(BJ)": 5.0, "r²SCAN-D4": -22.1, "LC-ωPBE-D3(BJ)": -5.5, "ωB97M-V in C-PCM": -21.2}, "energy_without_thermal_terms_by_ωB97M-V_kJ_per_mol": -99.1, "centre": "Ge3", "centre's_charge": 1.79, "centre's_neighbours": [{"atoms": "Ge3–Si8", "group": "SiH₄, which leaves", "length_ang": 4.244, "bond_order": 0, "charge": 0.56}, {"atoms": "Ge3–O2", "group": "O(Si)", "length_ang": 1.782, "bond_order": 0.72, "charge": -0.97, "hydrogen_bonds_accepted": 0}, {"atoms": "Ge3–O4", "group": "O(Si)", "length_ang": 1.781, "bond_order": 0.71, "charge": -0.97, "hydrogen_bonds_accepted": 0}, {"atoms": "Ge3–O6", "group": "O(Si)", "length_ang": 1.798, "bond_order": 0.68, "charge": -0.96, "hydrogen_bonds_accepted": 1}, {"atoms": "Ge3–F9", "group": "F", "length_ang": 1.887, "bond_order": 0.43, "charge": -0.59, "hydrogen_bonds_accepted": 1}, {"atoms": "Ge3–F10", "group": "F", "length_ang": 1.834, "bond_order": 0.51, "charge": -0.62, "hydrogen_bonds_accepted": 0}]}], "barrier": {"at_25_C_kJ_per_mol": {"ωB97M-V": 174.5, "PBE0-D3(BJ)": 177.7, "r²SCAN-D4": 150.1, "LC-ωPBE-D3(BJ)": 195.0, "ωB97M-V in C-PCM": 175.4}, "range_over_the_methods_kJ_per_mol": 44.9, "that_range_as_percent_of_ωB97M-V's_barrier": 26, "by_ωB97M-V_it_runs": "from the separate reactants to saddle 3", "its_parts_by_ωB97M-V_kJ_per_mol": {"energy_in_a_vacuum": 50.3, "the_continuum": 39.6, "zero_point_energy": 11.9, "thermal_enthalpy": -9.8, "minus_T_times_entropy": 82.4}, "the_same_rise_by_the_structures'_B3LYP-D4_kJ_per_mol": 207.2}, "rates": [{"celsius": 25, "barrier_by_ωB97M-V_kJ_per_mol": 174.5, "log10_of_the_rate_per_second_with_1_mol_per_L_of_etchant": {"ωB97M-V": -17.8, "PBE0-D3(BJ)": -18.3, "r²SCAN-D4": -13.5, "LC-ωPBE-D3(BJ)": -21.4, "ωB97M-V in C-PCM": -17.9}, "log10_of_the_dilute_rate_constant_from_the_separate_reactants_by_ωB97M-V_L_per_mol_s": -17.8}, {"celsius": 80, "barrier_by_ωB97M-V_kJ_per_mol": 188.0, "log10_of_the_rate_per_second_with_1_mol_per_L_of_etchant": {"ωB97M-V": -14.9, "PBE0-D3(BJ)": -15.4, "r²SCAN-D4": -11.3, "LC-ωPBE-D3(BJ)": -18.0, "ωB97M-V in C-PCM": -15.1}}], "another_path": {"mechanism": "associative: the centre takes a new group, and the bond breaks afterwards", "points": ["the reactants' complex", "saddle 1", "intermediate 1", {"point": "saddle 4", "what": "Between the two ends of its descents, Ge3–F10 forms, Ge3–Si8 breaks, H26 moves from O12 to Si8 and H30 moves from F10 to O12.", "unstable_mode_per_cm": "174i", "that_mode_mostly_changes": ["Si8–H26", "Ge3–Si8", "O12–H26"], "free_energy_at_25_C_kJ_per_mol": {"ωB97M-V": 178.1, "PBE0-D3(BJ)": 180.2, "r²SCAN-D4": 153.8, "LC-ωPBE-D3(BJ)": 197.9, "ωB97M-V in C-PCM": 178.2}, "energy_without_thermal_terms_by_ωB97M-V_kJ_per_mol": 98.7, "centre": "Ge3", "centre's_charge": 1.72, "centre's_neighbours": [{"atoms": "Ge3–Si8", "group": "SiH₃, which leaves", "length_ang": 3.297, "bond_order": 0.19, "charge": -0.12}, {"atoms": "Ge3–O2", "group": "O(Si)", "length_ang": 1.807, "bond_order": 0.66, "charge": -0.99, "hydrogen_bonds_accepted": 0, "angle_from_the_leaving_atom": 169}, {"atoms": "Ge3–O4", "group": "O(Si)", "length_ang": 1.82, "bond_order": 0.65, "charge": -0.99, "hydrogen_bonds_accepted": 0, "angle_from_the_leaving_atom": 86}, {"atoms": "Ge3–O6", "group": "O(Si)", "length_ang": 1.827, "bond_order": 0.62, "charge": -0.98, "hydrogen_bonds_accepted": 0, "angle_from_the_leaving_atom": 72}, {"atoms": "Ge3–F9", "group": "F", "length_ang": 1.844, "bond_order": 0.5, "charge": -0.57, "hydrogen_bonds_accepted": 1, "angle_from_the_leaving_atom": 77}, {"atoms": "Ge3–F10", "group": "F", "length_ang": 1.866, "bond_order": 0.48, "charge": -0.58, "hydrogen_bonds_accepted": 1, "angle_from_the_leaving_atom": 95}], "other_changing_bonds": [{"atoms": "Si8–H26", "length_ang": 2.063, "bond_order": 0.3}, {"atoms": "O12–H26", "length_ang": 1.081, "bond_order": 0.57}]}, "the products' complex"], "barrier_at_25_C_kJ_per_mol": {"ωB97M-V": 178.1, "PBE0-D3(BJ)": 180.2, "r²SCAN-D4": 153.8, "LC-ωPBE-D3(BJ)": 197.9, "ωB97M-V in C-PCM": 178.2}}, "net_reaction": {"about": "That bond's reaction with the neutral reagent, between separate molecules in the continuum with no explicit water, each at 1 mol/L but for water, which is pure. Against eight measured equilibria, ωB97M-V's net reactions are 28 kJ/mol (109%) too favourable for the four in which HF replaces a borate's OH, and 6 (47%) off on average for the rest. Against the NBS tables (Wagman et al., J. Phys. Chem. Ref. Data 11, Suppl. 2, 1982), ωB97M-V in SMD hydrates a lone HF 14 kJ/mol (43%) too weakly, and a water 4 kJ/mol (16%) too strongly, which by itself makes the side with HF too high.", "smiles": "F + [SiH3][O][Ge]([SiH3])([O][SiH3])[O][SiH3] >> [F][Ge]([O][SiH3])([O][SiH3])[O][SiH3] + [SiH4]", "free_energy_at_25_C_kJ_per_mol": {"ωB97M-V": -37.3, "PBE0-D3(BJ)": -23.5, "r²SCAN-D4": -38.6, "LC-ωPBE-D3(BJ)": -30.9, "CCSD(T)": -31.2, "ωB97M-V in C-PCM": -39.3}, "energy_without_thermal_terms_by_ωB97M-V_kJ_per_mol": -23.6}, "other_saddles_or_held_points": {"about": "These are the structures' own B3LYP-D4 energies, with no thermal terms, above the reactants' complex. None is on the paths above.", "list": [{"between": ["intermediate 2", "an adduct"], "is_a_saddle": true, "energy_kJ_per_mol": 37.6, "changing_bonds_ang": ["O–H 1.32", "O–H 1.12"]}, {"between": ["intermediate 1", "an adduct"], "is_a_saddle": true, "energy_kJ_per_mol": 57.6, "changing_bonds_ang": ["Ge–F 2.28", "O–H 1.36", "F–H 1.42", "O–H 1.04", "O–H 1.09"]}, {"between": ["the reactants' complex", "an adduct"], "is_a_saddle": true, "energy_kJ_per_mol": 61.1, "changing_bonds_ang": ["Ge–F 2.43", "Ge–O 2.08", "F–H 1.12", "F–H 1.16"]}, {"between": ["the products' complex", "a side reaction's product"], "is_a_saddle": true, "energy_kJ_per_mol": 162.1, "changing_bonds_ang": ["Ge–Si 3.38", "O–H 1.52", "Si–H 2.11", "O–H 1.03", "O–H 1.06"]}]}, "starts_in_the_search": 6895, "doubts": ["Some of these results are doubtful; see the notes after them."], "series": ["Ge–SiH₃, with SiH₃ or OSiH₃ on the centre, in which what changes is the number of OSiH₃ groups on the centre", "Ge(OSiH₃)₃–SiH₃ with each etchant"], "structures_ang": {"the separate cluster": ["Si 1.495 2.131 0.821", "O 0.107 1.629 0.078", "Ge -0.365 0.129 -0.781", "Si -1.380 0.503 -2.906", "O 1.141 -0.840 -0.841", "Si 1.688 -2.149 0.005", "O -1.405 -0.743 0.388", "Si -1.867 -0.461 1.949", "H 1.177 3.388 1.539", "H 1.975 1.112 1.787", "H 2.562 2.386 -0.178", "H -0.365 1.160 -3.760", "H -1.772 -0.821 -3.437", "H -2.553 1.374 -2.676", "H 0.929 -3.369 -0.365", "H 3.117 -2.330 -0.344", "H 1.557 -1.927 1.466", "H -2.783 0.704 2.022", "H -0.687 -0.199 2.810", "H -2.570 -1.675 2.423"], "the reactants' complex": ["Si -0.340 -1.294 -3.794", "O -0.775 -0.582 -2.374", "Ge -0.071 0.106 -0.885", "O 0.775 -1.258 -0.083", "Si 0.326 -2.808 0.304", "O -1.571 0.337 0.095", "Si -3.162 0.049 -0.304", "Si 1.299 2.048 -1.157", "F 0.737 1.731 3.327", "F 2.933 1.320 2.806", "O -0.875 -0.404 2.862", "O -0.933 2.826 1.487", "O 3.379 -0.433 0.745", "H 0.245 -2.634 -3.542", "H -1.564 -1.432 -4.617", "H 0.655 -0.459 -4.513", "H 1.042 -3.187 1.543", "H -1.139 -2.883 0.512", "H 0.711 -3.726 -0.795", "H -3.378 -1.387 -0.596", "H -3.958 0.448 0.879", "H -3.559 0.861 -1.478", "H 1.901 2.386 0.145", "H 2.318 1.670 -2.161", "H 0.404 3.109 -1.666", "H 1.901 1.517 3.049", "H -1.155 -0.204 1.952", "H -0.272 0.340 3.085", "H -0.299 2.481 2.154", "H -1.278 2.023 1.058", "H 3.205 0.191 1.481", "H 2.496 -0.754 0.480"], "saddle 1": ["Si 2.626 1.663 -2.126", "O 1.569 1.851 -0.876", "Ge 0.041 1.090 -0.339", "O 0.547 -0.084 0.936", "Si 2.025 -0.529 1.529", "O -0.646 2.406 0.690", "Si -0.702 2.649 2.316", "Si -1.553 0.420 -1.972", "F -1.288 -3.509 -0.059", "F 0.962 -0.850 -1.901", "O -3.662 0.171 1.052", "O 0.885 -2.957 -0.870", "O -1.679 -1.596 1.686", "H 3.406 2.925 -2.200", "H 3.571 0.547 -1.891", "H 1.925 1.466 -3.417", "H 2.604 0.570 2.341", "H 2.973 -0.869 0.445", "H 1.802 -1.712 2.393", "H -1.405 3.935 2.550", "H -1.440 1.562 3.006", "H 0.663 2.731 2.896", "H -0.968 0.645 -3.309", "H -1.917 -0.991 -1.737", "H -2.742 1.290 -1.802", "H 0.919 -1.903 -1.397", "H -4.123 -0.175 0.275", "H -2.964 -0.503 1.252", "H 1.159 -3.633 -1.508", "H -0.114 -3.218 -0.518", "H -0.885 -1.049 1.517", "H -1.587 -2.344 1.037"], "intermediate 1": ["Si -1.922 -1.980 -0.234", "O -0.501 -1.189 -0.543", "Ge -0.127 0.569 -0.216", "O -1.305 1.632 -1.080", "Si -1.315 2.207 -2.622", "O -1.233 0.540 1.341", "Si -2.487 1.490 1.787", "Si 1.872 1.410 0.777", "F 0.928 0.539 -1.919", "F 2.338 -1.992 1.996", "O 1.831 -2.529 -0.278", "O -0.033 -1.108 3.230", "O 3.037 -1.034 -2.181", "H -1.941 -3.162 -1.130", "H -3.092 -1.123 -0.539", "H -2.009 -2.453 1.167", "H -2.547 3.031 -2.742", "H -0.149 3.077 -2.916", "H -1.388 1.124 -3.634", "H -3.707 1.253 0.971", "H -2.153 2.938 1.705", "H -2.817 1.175 3.202", "H 2.030 2.787 0.245", "H 3.033 0.587 0.374", "H 1.756 1.461 2.253", "H 2.147 -2.218 0.995", "H 0.941 -2.116 -0.418", "H 2.409 -2.051 -0.931", "H 0.783 -1.406 2.786", "H -0.481 -0.531 2.570", "H 3.816 -0.540 -1.884", "H 2.288 -0.388 -2.133"], "saddle 2": ["Si -0.785 3.090 -0.040", "O -1.368 1.631 0.375", "Ge -0.810 -0.129 -0.050", "O 0.581 -0.029 1.209", "Si 0.466 -0.473 2.790", "O -1.996 -0.910 1.151", "Si -3.403 -0.343 1.752", "Si -1.851 -0.309 -2.192", "F -0.034 -1.918 -0.449", "F 0.743 0.856 -1.414", "O 4.021 -1.278 -0.803", "O 2.660 0.777 -0.034", "O 1.957 -2.491 -2.039", "H 0.629 3.298 0.377", "H -1.603 4.125 0.655", "H -0.875 3.373 -1.499", "H 0.204 -1.923 2.967", "H -0.563 0.297 3.530", "H 1.792 -0.167 3.391", "H -4.279 0.219 0.687", "H -4.122 -1.480 2.386", "H -3.216 0.706 2.789", "H -0.951 -0.942 -3.189", "H -3.078 -1.149 -2.089", "H -2.262 1.025 -2.705", "H 4.715 -1.063 -1.446", "H 3.315 -1.758 -1.319", "H 1.891 0.883 -0.789", "H 3.251 -0.005 -0.321", "H 2.024 0.422 0.669", "H 1.185 -2.255 -1.459", "H 1.761 -2.082 -2.895"], "intermediate 2": ["Si -1.380 1.981 1.952", "O -0.884 1.137 0.637", "Ge 0.894 0.929 0.057", "O 0.892 -0.855 0.966", "Si 1.628 -1.210 2.384", "O 0.173 0.087 -1.574", "Si -0.349 0.853 -2.925", "Si 3.162 0.680 -0.716", "F 1.401 1.731 1.719", "F 0.762 2.637 -0.776", "O -2.912 -0.173 -0.572", "O 0.121 -2.305 -0.887", "O -2.385 -2.794 -0.530", "H -2.870 1.986 1.896", "H -0.998 1.357 3.244", "H -0.936 3.398 1.955", "H 0.900 -0.679 3.565", "H 1.678 -2.693 2.513", "H 3.026 -0.705 2.432", "H -1.432 1.834 -2.660", "H -0.889 -0.185 -3.845", "H 0.751 1.557 -3.635", "H 3.294 1.163 -2.119", "H 3.594 -0.746 -0.703", "H 4.146 1.444 0.103", "H -2.142 0.304 -0.160", "H -3.690 0.126 -0.077", "H -0.852 -2.577 -0.732", "H 0.082 -1.393 -1.386", "H 0.462 -1.887 0.012", "H -2.575 -3.162 0.347", "H -2.670 -1.838 -0.488"], "saddle 3": ["Si 1.984 0.182 3.484", "O 1.305 -0.561 2.187", "Ge 0.047 0.029 1.033", "O -0.169 1.726 1.644", "Si 0.250 3.181 1.006", "O -0.071 -1.463 -0.019", "Si -1.114 -2.739 0.104", "Si -2.600 1.099 -0.629", "F -1.415 -0.518 1.993", "F 1.291 0.688 -0.231", "O 0.309 -1.365 -3.629", "O 0.007 0.839 -2.427", "O 1.986 -2.173 -1.673", "H 0.967 0.568 4.496", "H 2.926 -0.784 4.101", "H 2.740 1.400 3.093", "H -0.175 3.333 -0.407", "H 1.715 3.413 1.087", "H -0.434 4.217 1.821", "H -2.521 -2.355 -0.148", "H -1.017 -3.407 1.425", "H -0.691 -3.701 -0.944", "H -3.320 1.682 -1.836", "H -3.614 0.060 -0.219", "H -2.883 2.192 0.373", "H 0.963 -1.772 -2.997", "H -0.478 -1.932 -3.589", "H 0.064 -0.070 -2.942", "H 0.716 0.812 -1.721", "H -0.852 0.827 -1.816", "H 1.349 -1.849 -0.991", "H 2.736 -1.560 -1.631"], "the products' complex": ["Si -1.028 -2.077 2.779", "O -0.972 -0.496 2.301", "Ge -0.097 0.323 0.983", "O -0.830 0.564 -0.622", "Si -1.640 1.853 -1.263", "O 1.604 0.843 1.248", "Si 2.978 -0.075 1.411", "Si -3.344 -1.706 -0.846", "F 0.545 -1.350 0.390", "F -0.699 1.956 1.562", "O 1.870 1.500 -2.765", "O 2.076 3.061 -0.398", "O 1.417 -1.226 -2.187", "H -1.605 -2.959 1.737", "H 0.316 -2.578 3.156", "H -1.908 -2.109 3.973", "H -0.851 3.105 -1.182", "H -2.946 2.058 -0.589", "H -1.881 1.527 -2.688", "H 4.021 0.851 1.915", "H 3.423 -0.636 0.115", "H 2.775 -1.169 2.389", "H -4.445 -2.703 -0.890", "H -2.051 -2.403 -1.025", "H -3.377 -1.008 0.459", "H 1.709 0.569 -2.498", "H 1.932 2.009 -1.928", "H 1.292 3.631 -0.400", "H 1.879 2.373 0.273", "H -3.542 -0.725 -1.940", "H 1.110 -1.317 -1.259", "H 2.270 -1.684 -2.210"], "saddle 4": ["Si 2.947 2.699 0.067", "O 1.746 1.848 -0.651", "Ge 0.511 0.679 -0.042", "O -0.087 1.475 1.482", "Si 0.440 1.333 3.033", "O 1.589 -0.480 0.871", "Si 2.759 -1.505 0.351", "Si -1.309 -1.906 0.894", "F 0.557 -0.412 -1.528", "F -0.880 1.543 -0.937", "O -1.403 -1.596 -3.010", "O -3.056 0.446 -0.231", "O -3.872 -0.786 -2.295", "H 3.878 1.815 0.815", "H 3.703 3.400 -1.000", "H 2.408 3.710 1.015", "H -0.273 2.376 3.815", "H 0.134 0.012 3.631", "H 1.900 1.581 3.150", "H 2.207 -2.764 -0.207", "H 3.601 -1.843 1.526", "H 3.621 -0.878 -0.685", "H -0.757 -2.077 2.284", "H -2.576 -2.738 1.013", "H -0.457 -2.861 0.101", "H -2.394 -0.296 0.195", "H -1.148 -1.408 -3.926", "H -0.723 -1.149 -2.459", "H -2.987 -1.082 -2.646", "H -2.369 1.084 -0.575", "H -4.246 -0.206 -2.976", "H -3.461 -0.013 -1.072"]}, "notes_on_the_results": {"doubts": ["The structures' own method gives a barrier 33 kJ/mol higher, so ωB97M-V's own saddle may lie elsewhere."]}, "run_times": ["search by a learned potential (OrbMol-v2) plus a model of solvation (32 atoms): 805 s on 32 vCPUs (Intel Xeon).", "convergence of saddles, with the descents to their ends, by B3LYP-D4 in C-PCM water, in PySCF, 10 runs (32 atoms): 165 to 3,112 s each on 16 vCPUs (AMD EPYC, Intel Xeon).", "relaxation of the lowest candidates by B3LYP-D4 in C-PCM water, in PySCF, 4 runs (32 atoms): 619 to 919 s each on 16 vCPUs (AMD EPYC, Intel Xeon).", "vibrations by B3LYP-D4 in C-PCM water, in PySCF, 8 runs (32 atoms): 953 to 1,590 s each on 32 vCPUs (AMD EPYC, Intel Xeon).", "def2-TZVPD single points in PySCF, in four functionals in SMD water, and in ωB97M-V also in C-PCM and a vacuum, 10 runs (32 atoms): 931 to 1,358 s each on 8 vCPUs (AMD EPYC, Intel Xeon).", "search by a learned potential (OrbMol-v2) plus a model of solvation, 3 runs (12 to 20 atoms): 148 to 333 s each on 16 vCPUs (AMD EPYC, Intel Xeon).", "relaxation of the lowest candidates by B3LYP-D4 in C-PCM water, in PySCF, 2 runs (17 to 20 atoms): 308 to 364 s each on 8 vCPUs (AMD EPYC).", "vibrations by B3LYP-D4 in C-PCM water, in PySCF, 2 runs (17 to 20 atoms): 282 to 484 s each on 16 vCPUs (Intel Xeon).", "relaxation of the lowest candidates by B3LYP-D4 in C-PCM water, in PySCF, 3 runs (2 to 12 atoms): 12 to 105 s each on 4 vCPUs (AMD EPYC).", "vibrations by B3LYP-D4 in C-PCM water, in PySCF, 3 runs (2 to 12 atoms): 7 to 189 s each on 4 vCPUs (AMD EPYC).", "search by a learned potential (OrbMol-v2) plus a model of solvation, 2 runs (2 to 5 atoms): 11 to 16 s each on 4 vCPUs (AMD EPYC).", "def2-TZVPD single points in PySCF, in four functionals in SMD water, and in ωB97M-V also in C-PCM and a vacuum, 5 runs (2 to 20 atoms): 11 to 504 s each on 4 vCPUs (AMD EPYC, Intel Xeon)."]}